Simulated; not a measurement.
{"formula": "Cd2MnNpO6", "space_group": "R-3", "property": "magnetic ground state among collinear orders", "method": {"name": "r²SCAN+U (U = 1.7 eV on Mn)", "program": "dft", "known_error": "On oxides and halides with a U in our tests, it told rightly whether a magnet has a net moment or is an antiferromagnet in 158 of 184, missed measured ordered moments by 0.3 μB on average, and gave an order to 10 of 11 that really have none."}, "notes": ["The moments are spins alone, and a site's is that within a sphere whose radius is about 0.4 of its atom's shortest bond.", "The values with spin–orbit coupling rest on a further run, with no atom moved and the spins started along c. All the others leave it out. A small change in an actinide's spin doesn't show that the coupling matters little.", "A partly filled 5f shell has several states in r²SCAN, and a calculation can end in one that is up to 0.1 eV per atom above the lowest, with another gap and another ranking of the magnetic orders.", "The moments on neptunium are the spins alone, without the orbital moment, which opposes the spin and is usually as large or larger. The real moments on neptunium, and their order, may be quite different, or they may vanish.", "The fillings of the 5f orbitals in these states weren't compared, so some of the difference between them may not be a coupling of the spins.", "r²SCAN puts the filled 5f levels of neptunium too high and the empty ones too low, so the real gap may be much wider than r²SCAN's, as it was by 1.5 to 2 eV in our tests of three dioxides."], "caution": "Some of these results are doubtful; see the notes after them.", "values": {"magnetic_order": "ferromagnetic", "kind_of_order_is_decided_in_this_method": true, "net_moment_μB_per_formula_unit": 6.0, "magnetisation_T": 0.53, "site_moments_μB": {"Mn": 4.1, "Np": 1.33, "O": -0.04}, "with_spin_orbit": {"sizes_of_spin_moments_μB": {"Mn": 4.11, "Np": 1.23}, "net_spin_moment_μB_per_formula_unit": 5.93}, "without_it_on_the_same_k_points": {"sizes_of_spin_moments_μB": {"Mn": 4.1, "Np": 1.32}, "net_spin_moment_μB_per_formula_unit": 6.0}, "list_of_orders": [{"order": "parallel spins", "energy_meV_per_magnetic_atom": 0}, {"order": "spins opposed in 1/4 of the Mn–Np pairs at 4.03 Å and 1/3 of the Mn–Mn pairs at 5.60 Å", "energy_meV_per_magnetic_atom": 27}, {"order": "spins opposed in 1/3 of the Mn–Np pairs at 4.03 Å and 2/3 of the Mn–Mn pairs at 5.60 Å", "energy_meV_per_magnetic_atom": 32}, {"order": "Mn opposed to Np (spins opposed in all of the Mn–Np pairs at 4.03 Å and none of the Mn–Mn pairs at 5.60 Å) (0.7 μB on Np)", "energy_meV_per_magnetic_atom": 98}]}, "structure": {"cell": {"a": 5.6, "c": 14.459}, "sites": [["Cd", "6c", 0, 0, 0.2734], ["Mn", "3a", 0, 0, 0], ["Np", "3b", 0, 0, 0.5], ["O", "18f", 0.0139, 0.3948, 0.2529]], "relaxed_in": "r²SCAN+U (U = 1.7 eV on Mn)", "starting_structure": "a calculated one from the Alexandria database"}, "ground_state": {"method": "r²SCAN+U", "program": "dft", "energy_above_hull_meV_per_atom": 29}, "notes_on_the_results": {"notes": ["By their coarse meshes of k-points, the list's energies can be several meV off.", "The pairs that O bridges at over 140° are Mn–O–Np at 4.03 Å (145°).", "This is the lowest state found from eight collinear starts. The list's distances and energies, per Mn or Np atom, are from rougher runs with fewer k-points, on the structure relaxed from parallel spins. With the two compared states relaxed and with the full k-points, the best other state of short period (spins opposed in 1/3 of the Mn–Np pairs at 4.03 Å and 2/3 of Mn–Mn at 5.60 Å) lies 30 meV per Mn or Np atom higher. An order that turns over less often, as with two layers up and two down, or unevenly, as with one spin in four, lies closer to parallel spins, at +25 meV per Mn or Np atom with the full k-points, but isn't counted as the best other state. The list leaves out further states, from +53 up."]}}